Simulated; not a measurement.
{"formula": "W4B3", "space_group": "C2/m", "property": "Bader charges", "method": {"name": "r²SCAN, with Bader's analysis of the density", "program": "our DFT code", "known_error": "In our tests on over 100 crystals, our DFT code's and VASP's mean charges of an element differed by 0.01 e in the median, and by about 0.3 e at most, in perchlorates, where our DFT code's match a calculation with all the electrons."}, "notes": ["Sites are numbered by element in the order of the structure's list, and are given only where an element's atoms differ by 0.05 e or more.", "A Bader charge is not an oxidation state: in a salt it's usually smaller, and in an alloy it also counts how the atoms share the space.", "Our own script averages the atoms' charges, and gives any maximum of the density on a bond between two like atoms of a non-metal or metalloid to those atoms.", "Electrons between the atoms, as in an electride, count as an atom's unless the density has a maximum there.", "The values leave out spin–orbit coupling."], "values": {"mean_charges_e": {"W": 0.76, "B": -1.01}, "charges_of_unlike_sites_e": {"W1": 0.72, "W2": 0.79, "B1": -1.31, "B2": -0.85}, "mean_basin_volumes_Å3": {"W": 13.8, "B": 8.4}}, "structure": {"cell": {"a": 11.34, "b": 3.089, "c": 4.681, "beta": 100.93}, "sites": [["W", "4i", 0.1625, 0, 0.8296], ["W", "4i", 0.4243, 0, 0.7003], ["B", "2a", 0, 0, 0], ["B", "4i", 0.2346, 0, 0.3937]], "relaxed_in": "r²SCAN", "starting_structure": "a calculated one from the Alexandria database"}, "ground_state": {"method": "r²SCAN", "program": "our DFT code", "energy_above_hull_meV_per_atom": 106, "magnetic_order": "none"}, "run_times": {"this_property": ["Our DFT code, r²SCAN single point with Bader charges (7 atoms, 1,200 k-points): 11 s on 16 vCPUs (AMD EPYC)."]}}